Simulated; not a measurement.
{"material": "amorphous SiO₂/largely crystalline HfO₂ with an oxide layer of 75% La and 25% Ga", "family": "dipole layers between amorphous silica and largely crystalline hafnia", "design": {"dopant": "La", "codopant": "Ga", "share": 25}, "added_cations_1e14_per_cm2": {"Ga": 1.81, "La": 5.44}, "method": "Learned potentials made this structure. NEP89 quenched the two films, and PET-MAD relaxed them, and then, with every mass set to 25 u, melted the middle of the stack at 5000 K, held it at 3200 K for 4.5 ps, cooled it to 1400 K in 9 ps and then to 100 K, and relaxed it. r²SCAN at 500 eV (PAW, Γ point, dipole correction) then relaxed it for up to 12 steps, towards 0.12 eV/Å. Atoms tagged 0 stayed where the potentials put them, and those tagged 2 moved as one body. The undoped stacks' and crystalline oxides' values were calculated beforehand in the DFT code, with the same PAW files. A threshold shift is the vacuum step of a blank, which is the same stack with a layer of HfO₂, less this stack's.", "check_against_measurements": "This method missed its check: for six elements, differences between mean shifts were 0.32 V off, where 0.25 was allowed and predicting no change gives 0.44. That supports a large change's direction, and not its size. The other quantities are unchecked. No measured shift was compared for Ga.", "limits": "There is no silicon channel, gate metal or fixed charge, and the layer was put at the interface by hand. The potentials have no explicit long-range electrostatics. PET-MAD's energies favour large dipoles more than r²SCAN's do, so it probably exaggerates differences between layers. The slab's free faces can set its gap. The melt's height is fixed by an assumed volume for each oxide, which the added thickness mostly repeats.", "note": "This is one small glass. Its step scatters from glass to glass by 0.6 to 1.2 V, depending on the layer, so only the mean of many is a prediction. A state's shares are as the DFT code divides it among the atoms, and another division would give other shares.", "zero_of_the_shifts": "The blank only adds HfO₂ to HfO₂, which should shift nothing, yet its vacuum step lies 0.26 ± 0.05 V from that of the stack with no layer, for an unknown cause. So the zero of these shifts is unsure by about that much, and those from the blank were mostly more negative than the measured ones.", "threshold_shift_of_all_cells_V": {"mean": -0.557, "standard_error": 0.062, "cells": 128, "mean_from_the_stack_with_no_layer": -0.292}, "r2SCAN": {"vacuum_step_hafnia_less_silica_eV": -0.677, "slab_gap_eV": 4.28, "highest_filled_state_shares": {"Si": 0.0, "O": 0.95, "Hf": 0.04, "La": 0.0, "Ga": 0.0}, "lowest_empty_state_shares": {"Si": 0.01, "O": 0.55, "Hf": 0.21, "La": 0.18, "Ga": 0.04}, "threshold_shift_V": -1.235, "largest_force_left_eV_per_angstrom": 0.101, "dopants": {"Ga": {"effective_coordination_number": 3.88, "oxygen_bond_angstrom": 1.868, "share_of_its_oxygens_on_Si": 0.0, "share_of_its_oxygens_on_Hf": 0.71}, "La": {"effective_coordination_number": 5.66, "oxygen_bond_angstrom": 2.424, "share_of_its_oxygens_on_Si": 0.46, "share_of_its_oxygens_on_Hf": 0.5}}, "Si_O_Si_bridges": 43, "oxygens_on_one_Si": 10, "O_O_bonds": 0}, "structure_from_the_learned_potentials": {"cell_angstrom": [10.5, 10.5, 29.0], "elements": "Si Si O O O O Si Si O Si Si Si O O Si O O O O O Si Si Si O Si Si O O Si Si O Si O O O O O Si Si O O O O O O O O O O O Si O Si O O O Si O O O Si O O O O O O O O Si Si O O O O O O O O Hf Hf O Hf Hf O O Hf O O Hf Hf O O O Hf O O O O O O O Hf O O Hf Hf Hf Hf O O Hf Hf O O O Hf Hf O O O O O O Hf O O Hf Hf O O O O Hf O O Hf O O O Hf O Hf O O O La O O O O La La La O O Ga Ga La O O La O O", "tags": "01010001011101111101010101100000111011110001101110110101101000011001101012222211222222211221121212121111111222211221222111212212121221111122111111111111111111111111", "positions_angstrom": [[0.085, 1.847, 6.131], [0.924, 7.933, 9.014], [5.733, 1.923, 8.793], [9.572, 2.217, 12.278], [9.48, 2.924, 5.5], [9.494, 8.159, 6.071], [8.336, 3.964, 6.127], [3.941, 0.654, 12.69], [6.788, 7.422, 5.841], [2.98, 3.182, 11.137], [6.918, 1.928, 9.9], [9.941, 3.275, 15.752], [6.843, 3.628, 5.552], [0.317, 8.146, 18.132], [4.671, 8.524, 11.193], [1.471, 2.665, 11.237], [3.104, 4.679, 11.77], [9.854, 10.332, 11.405], [8.656, 5.58, 6.022], [10.163, 8.06, 12.761], [0.212, 9.227, 6.422], [10.47, 3.304, 11.42], [4.4, 2.756, 8.398], [7.987, 0.181, 13.169], [8.275, 7.118, 6.503], [8.801, 6.849, 9.481], [0.933, 8.49, 10.546], [4.267, 8.167, 5.06], [3.259, 9.254, 5.81], [3.869, 7.798, 8.178], [1.657, 8.867, 5.699], [5.261, 3.991, 5.813], [5.478, 0.532, 13.266], [8.055, 5.635, 10.201], [3.064, 6.132, 20.239], [4.216, 2.88, 5.188], [3.751, 9.836, 11.642], [6.637, 10.408, 12.289], [7.087, 4.853, 11.262], [3.558, 3.299, 9.64], [1.594, 2.156, 5.582], [10.28, 0.24, 5.935], [2.362, 7.375, 8.606], [4.654, 8.15, 9.605], [0.712, 3.191, 14.754], [8.092, 7.309, 8.123], [8.316, 1.587, 9.174], [3.884, 2.08, 11.925], [6.966, 3.316, 10.728], [3.715, 9.208, 7.38], [9.566, 0.67, 12.773], [8.764, 8.115, 10.494], [5.203, 6.975, 5.739], [3.137, 2.545, 16.213], [8.313, 3.641, 7.707], [7.426, 6.448, 15.969], [9.993, 8.738, 11.321], [0.012, 2.103, 7.732], [10.373, 6.68, 9.034], [4.516, 6.73, 7.178], [3.172, 1.799, 5.859], [5.078, 5.465, 5.113], [3.427, 1.845, 7.47], [7.539, 5.02, 12.788], [9.918, 3.484, 9.891], [3.462, 0.288, 5.302], [4.916, 3.97, 7.425], [6.14, 8.893, 11.843], [6.64, 0.708, 10.909], [9.313, 2.744, 8.601], [4.355, 5.66, 12.173], [0.502, 9.185, 8.04], [0.416, 9.53, 20.218], [4.341, 4.283, 22.128], [1.865, 2.528, 23.885], [4.674, 6.033, 23.939], [9.924, 2.525, 23.94], [1.865, 6.03, 23.886], [5.422, 7.915, 18.164], [1.302, 7.35, 16.529], [3.231, 9.53, 22.412], [7.114, 9.531, 23.884], [5.819, 7.779, 23.514], [0.567, 4.275, 23.515], [4.341, 0.781, 22.128], [1.814, 7.78, 21.927], [0.566, 7.776, 23.514], [0.625, 5.868, 19.683], [8.122, 0.636, 18.256], [0.57, 0.776, 23.515], [8.482, 9.528, 22.412], [4.858, 6.035, 16.367], [8.087, 6.074, 20.371], [9.594, 0.777, 22.127], [4.323, 2.359, 17.84], [7.064, 7.776, 21.927], [5.468, 0.527, 18.026], [1.865, 9.528, 23.885], [2.934, 0.679, 18.186], [7.115, 6.031, 23.887], [8.206, 7.8, 18.274], [2.958, 9.592, 20.284], [7.062, 4.326, 19.811], [4.633, 5.263, 13.696], [5.822, 2.655, 19.44], [1.481, 7.666, 19.84], [1.859, 4.284, 19.821], [3.23, 6.032, 22.413], [5.816, 0.779, 23.515], [4.673, 9.529, 23.939], [7.112, 2.528, 23.884], [4.204, 9.536, 18.706], [9.518, 9.512, 18.791], [9.924, 6.026, 23.937], [1.814, 4.279, 21.929], [3.54, 4.139, 18.536], [8.48, 2.526, 22.413], [8.481, 6.027, 22.412], [4.671, 2.532, 23.94], [8.17, 9.483, 20.294], [2.934, 2.406, 20.323], [0.186, 0.671, 18.225], [9.591, 4.275, 22.128], [8.273, 2.49, 20.183], [3.231, 2.531, 22.412], [7.064, 0.778, 21.928], [0.509, 2.702, 19.709], [5.816, 4.28, 23.516], [9.481, 2.42, 18.396], [7.061, 4.28, 21.929], [1.565, 6.66, 14.513], [1.814, 0.781, 21.927], [9.592, 7.778, 22.125], [6.86, 7.674, 19.799], [5.761, 5.803, 19.4], [9.222, 1.854, 16.2], [6.756, 0.818, 19.767], [8.244, 4.441, 18.156], [4.342, 7.781, 22.126], [9.924, 9.526, 23.939], [1.633, 0.838, 19.818], [2.864, 7.919, 18.243], [4.031, 6.134, 18.237], [2.321, 5.739, 17.047], [1.783, 9.117, 15.68], [5.572, 5.475, 11.125], [2.658, 4.553, 15.103], [10.063, 6.428, 16.233], [3.95, 7.28, 12.025], [5.676, 9.539, 20.09], [0.122, 3.608, 17.216], [6.448, 4.538, 15.075], [6.944, 0.667, 15.992], [1.857, 8.736, 13.436], [5.805, 2.687, 16.447], [0.028, 4.708, 12.144], [8.668, 6.151, 17.361], [6.017, 7.552, 16.365], [9.668, 5.931, 13.78], [2.871, 0.438, 13.827], [0.055, 0.241, 13.94], [1.46, 0.946, 15.842], [6.07, 9.192, 15.697], [8.771, 4.194, 15.164]]}, "structure_after_r2SCAN": {"cell_angstrom": [10.5, 10.5, 29.0], "elements": "Si Si O O O O Si Si O Si Si Si O O Si O O O O O Si Si Si O Si Si O O Si Si O Si O O O O O Si Si O O O O O O O O O O O Si O Si O O O Si O O O Si O O O O O O O O Si Si O O O O O O O O Hf Hf O Hf Hf O O Hf O O Hf Hf O O O Hf O O O O O O O Hf O O Hf Hf Hf Hf O O Hf Hf O O O Hf Hf O O O O O O Hf O O Hf Hf O O O O Hf O O Hf O O O Hf O Hf O O O La O O O O La La La O O Ga Ga La O O La O O", "tags": "01010001011101111101010101100000111011110001101110110101101000011001101012222211222222211221121212121111111222211221222111212212121221111122111111111111111111111111", "positions_angstrom": [[0.085, 1.847, 6.131], [0.923, 7.929, 9.007], [5.733, 1.923, 8.793], [9.542, 2.223, 12.234], [9.48, 2.924, 5.5], [9.494, 8.159, 6.071], [8.336, 3.964, 6.127], [3.984, 0.665, 12.651], [6.788, 7.422, 5.841], [2.964, 3.202, 11.132], [6.924, 1.917, 9.886], [9.966, 3.164, 15.553], [6.843, 3.628, 5.552], [0.373, 8.056, 17.97], [4.714, 8.542, 11.156], [1.458, 2.69, 11.254], [3.077, 4.729, 11.696], [9.792, 10.352, 11.289], [8.656, 5.58, 6.022], [10.128, 8.128, 12.733], [0.212, 9.227, 6.422], [10.453, 3.331, 11.421], [4.4, 2.756, 8.398], [8.024, 0.16, 13.136], [8.275, 7.118, 6.503], [8.81, 6.824, 9.461], [0.922, 8.495, 10.534], [4.267, 8.167, 5.06], [3.259, 9.254, 5.81], [3.869, 7.798, 8.178], [1.657, 8.867, 5.699], [5.261, 3.991, 5.813], [5.528, 0.556, 13.219], [8.057, 5.589, 10.129], [3.106, 6.04, 20.055], [4.216, 2.88, 5.188], [3.818, 9.881, 11.559], [6.675, 10.392, 12.255], [7.064, 4.854, 11.193], [3.549, 3.271, 9.639], [1.594, 2.156, 5.582], [10.28, 0.24, 5.935], [2.362, 7.375, 8.606], [4.684, 8.155, 9.577], [0.745, 3.043, 14.573], [8.092, 7.309, 8.123], [8.32, 1.585, 9.155], [3.879, 2.139, 11.973], [6.955, 3.297, 10.725], [3.715, 9.208, 7.38], [9.591, 0.668, 12.688], [8.755, 8.077, 10.481], [5.203, 6.975, 5.739], [3.179, 2.52, 16.067], [8.313, 3.641, 7.707], [7.557, 6.376, 15.767], [9.967, 8.762, 11.279], [0.012, 2.103, 7.732], [10.382, 6.668, 9.016], [4.516, 6.73, 7.178], [3.172, 1.799, 5.859], [5.078, 5.465, 5.113], [3.427, 1.845, 7.47], [7.498, 5.061, 12.714], [9.926, 3.491, 9.879], [3.462, 0.288, 5.302], [4.916, 3.97, 7.425], [6.179, 8.875, 11.827], [6.66, 0.681, 10.873], [9.313, 2.744, 8.601], [4.36, 5.676, 12.085], [0.502, 9.185, 8.04], [0.44, 9.436, 20.063], [4.372, 4.18, 21.946], [1.895, 2.425, 23.704], [4.704, 5.93, 23.758], [9.954, 2.422, 23.759], [1.895, 5.927, 23.705], [5.489, 7.828, 17.987], [1.382, 7.265, 16.376], [3.261, 9.426, 22.231], [7.144, 9.428, 23.703], [5.849, 7.676, 23.333], [0.597, 4.172, 23.334], [4.371, 0.678, 21.947], [1.844, 7.677, 21.746], [0.596, 7.673, 23.332], [0.679, 5.776, 19.488], [8.169, 0.538, 18.089], [0.6, 0.673, 23.334], [8.512, 9.426, 22.231], [5.013, 5.896, 16.249], [8.133, 5.969, 20.188], [9.624, 0.674, 21.946], [4.364, 2.266, 17.674], [7.094, 7.673, 21.746], [5.514, 0.427, 17.863], [1.895, 9.425, 23.704], [2.984, 0.595, 18.015], [7.146, 5.928, 23.706], [8.257, 7.687, 18.101], [2.988, 9.481, 20.098], [7.1, 4.222, 19.636], [4.663, 5.223, 13.583], [5.867, 2.558, 19.272], [1.533, 7.572, 19.662], [1.904, 4.185, 19.638], [3.26, 5.929, 22.231], [5.846, 0.676, 23.334], [4.703, 9.426, 23.758], [7.142, 2.425, 23.703], [4.254, 9.435, 18.533], [9.572, 9.414, 18.629], [9.954, 5.924, 23.756], [1.844, 4.176, 21.748], [3.599, 4.046, 18.389], [8.511, 2.423, 22.232], [8.511, 5.924, 22.231], [4.701, 2.429, 23.759], [8.199, 9.379, 20.112], [2.973, 2.301, 20.146], [0.231, 0.573, 18.062], [9.622, 4.172, 21.947], [8.319, 2.394, 20.004], [3.261, 2.428, 22.231], [7.094, 0.675, 21.747], [0.56, 2.611, 19.503], [5.846, 4.177, 23.335], [9.516, 2.327, 18.212], [7.091, 4.177, 21.748], [1.584, 6.632, 14.362], [1.844, 0.678, 21.746], [9.622, 7.675, 21.944], [6.91, 7.571, 19.626], [5.81, 5.709, 19.241], [9.251, 1.75, 16.022], [6.796, 0.714, 19.59], [8.269, 4.335, 17.969], [4.372, 7.678, 21.944], [9.954, 9.423, 23.758], [1.674, 0.74, 19.64], [2.925, 7.811, 18.061], [4.09, 6.023, 18.065], [2.428, 5.645, 16.825], [1.808, 9.054, 15.567], [5.556, 5.481, 11.012], [2.628, 4.467, 14.867], [10.148, 6.313, 16.106], [3.976, 7.304, 11.978], [5.701, 9.441, 19.928], [0.148, 3.508, 17.015], [6.476, 4.424, 14.952], [6.988, 0.548, 15.841], [1.881, 8.71, 13.322], [5.867, 2.568, 16.293], [-0.01, 4.742, 12.13], [8.745, 6.038, 17.22], [6.128, 7.449, 16.211], [9.572, 6.016, 13.737], [2.942, 0.373, 13.792], [0.141, 0.213, 13.781], [1.503, 0.892, 15.742], [6.097, 9.064, 15.478], [8.811, 4.097, 14.972]]}, "run_times": ["melt and quench of 2 cells with the learned potential PET-MAD, 64 runs (164 atoms): 2,234 to 7,259 s each on 4 vCPUs (AMD EPYC, Intel Xeon).", "r²SCAN relaxation, 128 runs (164 atoms): 120 to 1,363 s each on 16 vCPUs (AMD EPYC, Intel Xeon).", "HSE06 single point, 4 runs (164 atoms): 431 to 812 s each on 16 vCPUs (AMD EPYC, Intel Xeon)."]}